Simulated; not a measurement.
{"formula": "Bi2CdPtO6", "space_group": "R3", "property": "effective masses", "method": {"name": "r²SCAN without spin–orbit coupling or phonons, as the bare bands' conductivity masses, averaged over each edge's carriers at 300 K", "program": "The DFT code and BoltzTraP2 26.3.1"}, "notes": ["A carrier's mass is the harmonic mean over directions.", "The distance to the next band is the least at one k-point, among the states within 0.1 eV of the edge.", "Spin–orbit coupling on its heavy atoms can change the masses markedly.", "Coordinates of k are in the reciprocal axes of the conventional cell.", "The remaining notes are on the crystal's structure and ground state.", "The gap of an oxide of Zn, Cd, In or tetravalent Sn in r²SCAN is often half the real one."], "caution": "Some of these results are doubtful; see the notes after them.", "structure": {"cell": {"a": 5.821, "c": 14.244}, "sites": [["Bi", "3a", 0, 0, 0], ["Bi", "3a", 0, 0, 0.4906], ["Cd", "3a", 0, 0, 0.2251], ["Pt", "3a", 0, 0, 0.7058], ["O", "9b", 0.0785, 0.3423, 0.776], ["O", "9b", 0.0939, 0.7073, 0.2821]], "relaxed_in": "r²SCAN", "starting_structure": "a calculated one from the Alexandria database"}, "values": {"electron_mass_mₑ": 0.65, "electron_masses_by_direction_mₑ": {"in the ab plane": 0.64, "along c": 0.67}, "electron_density_of_states_mass_mₑ": 1.4, "effective_density_of_conduction_states_at_300_K_per_cm3": 4.1e+19, "conduction_bottom_at": "zone-boundary point k = (0, 0.5, 1)", "distance_to_the_next_conduction_band_eV": 1.5, "hole_mass_mₑ": 2.3, "hole_masses_by_direction_mₑ": {"in the ab plane": 1.9, "along c": 4.4}, "hole_density_of_states_mass_mₑ": 6.1, "effective_density_of_valence_states_at_300_K_per_cm3": 3.8e+20, "valence_top_at": "zone-boundary point k = (0, 0.5, 1)", "distance_to_the_next_valence_band_eV": 0.45}, "ground_state": {"method": "r²SCAN", "program": "dft", "energy_above_hull_meV_per_atom": 60, "magnetic_order": "none"}, "notes_on_the_results": {"notes": ["The gap of these bands, 1.25 eV, is well under HSE06's with spin–orbit coupling, 2.09, so their edges may be other states than the real ones, or have other shapes."], "on_the_method": {"known_error": "These bands' gap is far from HSE06's, which our tests don't cover, and a light band's mass can then be off by a factor of two or more."}}, "run_times": {"this_property": ["r²SCAN single point with band energies (10 atoms, 4×4×4 k-mesh, bands at 60 k-points): 21 s on 4 vCPUs (Intel Xeon).", "r²SCAN single point with band energies, 4 runs (10 atoms, 4×4×4 k-mesh): from 7 s (bands at 265 k-points) to 12 s (bands at 320 k-points) on 16 vCPUs, summing to 36 s.", "BoltzTraP2, band interpolation and Boltzmann transport (10 atoms, 3 bands, 563 irreducible k-points): 6 s on 4 vCPUs (Intel Xeon).", "Together these used 11 vCPU-minutes."]}}